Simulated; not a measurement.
{"formula": "Ru5AuAl6", "space_group": "Immm", "property": "Mössbauer parameters", "of": {"nucleus": "99Ru"}, "method": {"name": "r²SCAN", "program": "dft", "known_error": "In our tests its isomer shifts missed 11 measured ones by 0.06 mm/s on average, of a range of 1.9."}, "notes": ["The parameters are for atoms at rest. Velocities are for the γ ray of 89.4 keV. The coupling is eQVzz, for the excited level's tabulated quadrupole moment Q of +231 mb (Stone, IAEA, INDC(NDS)-0833, 2021). A site's number counts its element's sites in the structure's order.", "The isomer shift is against Ru metal, from the density at the nucleus by a straight line that is fitted to the measured shifts of 11 sites. Four of those are complex ions, which we calculated in salts of our own choice. We haven't compared this nucleus's calculated couplings with measured ones.", "Spin–orbit coupling is left out, which can move the gradients at and beside Au. In our tests it moved some heavy elements' by next to nothing, and Bi's in Bi₂Se₃ by over half.", "Where the asymmetry is near 1, the signs and Vzz's axis say little."], "values": {"sites": {"Ru1": {"isomer_shift_mm_per_s": -0.45, "quadrupole_coupling_mm_per_s": 0.93, "Vzz_1e21_V_per_m2": 12.1, "asymmetry": 0.03, "Vzz_axis": "along b"}, "Ru2": {"isomer_shift_mm_per_s": -0.5, "quadrupole_coupling_mm_per_s": -0.41, "Vzz_1e21_V_per_m2": -5.25, "asymmetry": 0.02, "Vzz_axis": "along b"}, "Ru3": {"isomer_shift_mm_per_s": -0.43, "quadrupole_coupling_mm_per_s": 0.1, "Vzz_1e21_V_per_m2": 1.29, "asymmetry": 0.88, "Vzz_axis": "along a"}}, "mean_isomer_shift_mm_per_s": -0.46}, "structure": {"cell": {"a": 4.242, "b": 6.04, "c": 12.679}, "sites": [["Ru", "2a", 0, 0, 0], ["Ru", "4i", 0, 0, 0.3428], ["Ru", "4j", 0.5, 0, 0.1691], ["Au", "2d", 0.5, 0, 0.5], ["Al", "4h", 0, 0.2727, 0.5], ["Al", "8l", 0, 0.238, 0.1739]], "relaxed_in": "r²SCAN", "starting_structure": "a guess, made by putting other elements into another crystal's structure, and relaxing or resizing it with learned potentials"}, "ground_state": {"method": "r²SCAN", "program": "dft", "energy_above_hull_meV_per_atom": 0, "magnetic_order": "none"}, "notes_on_the_results": {"notes": ["At Ru3, a coarser mesh of k-points changes the quadrupole coupling by 0.01 mm/s.", "By Löwdin's projections, Ru1's d orbitals hold 7.69 electrons, and dxy + dx²−y² − (dxz + dyz)/2 − dz² is +0.01, with z along the axis of Vzz; Ru2's d orbitals hold 7.69 electrons, and dxy + dx²−y² − (dxz + dyz)/2 − dz² is −0.01, with z along the axis of Vzz; Ru3's d orbitals hold 7.68 electrons, and dxy + dx²−y² − (dxz + dyz)/2 − dz² is +0.01, with z along the axis of Vzz. These counts move charge from anions to cations, so they compare only between sites with like neighbours, and to about 0.03 electron. A positive imbalance makes Vzz more positive, but uneven p orbitals, which aren't counted, often outweigh it."]}, "run_times": {"this_property": ["r²SCAN single point with electric field gradients (12 atoms, 1,125 k-points): 10 s on 16 vCPUs (AMD EPYC).", "r²SCAN single point with electric field gradients (12 atoms, 540 k-points): 20 s on 4 vCPUs (AMD EPYC).", "r²SCAN single point (12 atoms, 540 k-points): 29 s on 4 vCPUs (AMD EPYC).", "Together these used 5.9 vCPU-minutes."]}}